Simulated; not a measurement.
{"formula": "Cu2HfGe", "space_group": "Cmcm", "property": "Bader charges", "method": {"name": "r²SCAN, with Bader's analysis of the density", "program": "our DFT code", "known_error": "In our tests on over 100 crystals, our DFT code's and VASP's mean charges of an element differed by 0.01 e in the median, and by about 0.3 e at most, in perchlorates, where our DFT code's match a calculation with all the electrons."}, "notes": ["A Bader charge is not an oxidation state: in a salt it's usually smaller, and in an alloy it also counts how the atoms share the space.", "Our own script averages the atoms' charges, and gives any maximum of the density on a bond between two like atoms of a non-metal or metalloid to those atoms.", "Electrons between the atoms, as in an electride, count as an atom's unless the density has a maximum there.", "The values leave out spin–orbit coupling."], "structure": {"cell": {"a": 3.941, "b": 9.488, "c": 6.337}, "sites": [["Cu", "8f", 0, 0.1232, 0.0541], ["Hf", "4c", 0, 0.4199, 0.25], ["Ge", "4c", 0, 0.7081, 0.25]], "relaxed_in": "r²SCAN", "starting_structure": "a calculated one from the Alexandria database"}, "values": {"mean_charges_e": {"Cu": -0.44, "Hf": 1.65, "Ge": -0.78}, "mean_basin_volumes_Å3": {"Cu": 13.9, "Hf": 14.1, "Ge": 17.4}}, "ground_state": {"method": "r²SCAN", "program": "our DFT code", "energy_above_hull_meV_per_atom": 93, "magnetic_order": "none"}, "run_times": {"this_property": ["Our DFT code, r²SCAN single point with Bader charges (8 atoms, 800 k-points): 42 s on 4 vCPUs (Intel Xeon)."]}}